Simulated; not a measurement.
{"formula": "SrIn2O4", "space_group": "Pnma", "property": "an insulator's quasiparticle gap, as photoemission measures it", "method": {"name": "G₀W₀, starting from the crystal as relaxed in r²SCAN", "program": "dft", "settings": {"start": "r²SCAN"}, "as_run": ["G₀W₀ from r²SCAN, by the DFT code, on the structure that r²SCAN relaxed in the DFT code, with the screening's full dependence on frequency and without spin–orbit coupling or phonons."], "by_quantity": ["band gap, least direct gap: G₀W₀ from r²SCAN"], "in_general": "One step of many-body perturbation theory corrects a starting functional's band edges for screened exchange and correlation. Excitons, phonons and spin–orbit coupling, which usually lower absorption edges, are left out. Started from r²SCAN it averaged 0.1 eV above 24 simple solids' measured gaps, and started from HSE06 0.3, scattering by 0.2. From r²SCAN, shallow filled d levels left gaps too narrow, by 1.4 eV in CuCl and 0.5 in ZnO, probably partly because our basis is incomplete. The DFT code calculates the quasiparticle levels. Our own scripts extrapolate them in plane waves and k-points, interpolate the corrections onto the crystal's denser bands, and for heavy atoms may estimate spin–orbit coupling from its effect in r²SCAN."}, "notes": ["G₀W₀ from r²SCAN, by the DFT code, on the structure that r²SCAN relaxed in the DFT code, with the screening's full dependence on frequency and without spin–orbit coupling or phonons."], "structure": {"cell": {"a": 9.85, "b": 3.276, "c": 11.531}, "sites": [["Sr", "4c", 0.2442, 0.25, 0.1526], ["In", "4c", 0.0695, 0.25, 0.3887], ["In", "4c", 0.0812, 0.25, 0.8939], ["O", "4c", 0.0805, 0.25, 0.5745], ["O", "4c", 0.2933, 0.25, 0.8334], ["O", "4c", 0.3792, 0.25, 0.5211], ["O", "4c", 0.4773, 0.25, 0.2828]], "relaxed_in": "r²SCAN", "starting_structure": "a measured one from the Crystallography Open Database"}, "values": {"band_gap_by_G₀W₀_from_r²SCAN_in_eV": 3.86, "least_direct_gap_by_G₀W₀_from_r²SCAN_in_eV": 3.91, "excess_of_the_least_direct_gap_over_the_band_gap_by_G₀W₀_from_r²SCAN_in_eV": 0.05}, "notes_on_the_results": {"notes": ["Band gap by G₀W₀: 3.86 eV, indirect, from a point near k = (0, 0.19, 0.41) to Γ. The least direct gap is 3.91 eV, at Γ. Other k-points, in another valley or along a flat band, lie so near an edge in energy that whether the gap is direct is too close to tell. Taken at face value, the valence band is 0.02 eV lower at a point near k = (0, 0.32, 0) than at a point near k = (0, 0.19, 0.41). Here k is in the reciprocal axes of the conventional cell.", "In r²SCAN, G₀W₀'s two edge states lie 2.59 eV apart. With bare exact exchange in place of r²SCAN's exchange and correlation they would lie 11.1 eV apart, so screening takes back 7.2 eV. The quasiparticles' weights Z are 0.77 at the top and 0.83 at the bottom.", "Convergence: 12 k-points, with the screening and the empty bands cut off at 100 eV, give an unconverged 3.47 eV. Extrapolating the mesh, from 6 and 12 points, changes that by +0.01 eV. Extrapolating the basis, by runs with harder PAW files and cutoffs of up to 260 eV on a coarser mesh, and by a remainder that is fitted to higher cutoffs in small cells, changes it by +0.38 eV. The numerical error is about ±0.07 eV, mostly from the basis.", "Spin–orbit coupling changes r²SCAN's gap by under 0.02 eV."], "on_the_method": {"caveats": ["The numerical error is about ±0.07 eV, mostly from the basis."], "uncertainty_of_the_calculation": {"band gap": "0.07 eV"}}}, "run_times": {"this_calculation": ["G₀W₀@r²SCAN quasiparticle energies with their ground state, 3 runs (28 atoms): from 28 s (3 k-points, 965 bands, 100 eV screening cutoff) to 63 s (6 k-points, 965 bands, 100 eV screening cutoff) on 4 vCPUs (AMD EPYC), summing to 2.4 min.", "G₀W₀@r²SCAN quasiparticle energies with their ground state, 2 runs (28 atoms): 35 s (3 k-points, 1,943 bands, 165 eV screening cutoff) and 49 s (12 k-points, 965 bands, 100 eV screening cutoff) on 16 vCPUs (AMD EPYC).", "G₀W₀@r²SCAN quasiparticle energies with their ground state (28 atoms, 3 k-points, 3,694 bands, 260 eV screening cutoff): 1.8 min on 60 vCPUs (Intel Xeon).", "r²SCAN single point with band energies, 2 runs (28 atoms, 24 k-points): 15 s (bands at 2 k-points) and 18 s (bands at 5 k-points) on 4 vCPUs (AMD EPYC).", "r²SCAN+SOC single point with band energies (28 atoms, 24 k-points, with a search for the band edges over many further k-points): 46 s on 16 vCPUs (AMD EPYC).", "Together these used 2.5 vCPU-hours."]}}